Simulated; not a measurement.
{"formula": "Pt2TiS6", "space_group": "C2/m", "property": "band gap", "method": {"name": "HSE06, without phonons or spin–orbit coupling, but for the values that name the coupling", "program": "dft", "known_error": "In our tests on nine compounds of Pd, Pt or Ir without moments, none an oxide, fluoride or chloride, HSE06 missed the measured gap by 0.3 eV on average, either way."}, "notes": ["HSE06's band edges were sought on its k-mesh, at points where the ground state's bands lie at or near their edges, and where its own levels pointed to a narrower gap. So a place that symmetry doesn't fix is usually taken from those bands, and is only rough.", "The change that spin–orbit coupling makes to the gap is from HSE06 made self-consistent with it.", "Coordinates of k are in the reciprocal axes of the conventional cell."], "structure": {"cell": {"a": 11.653, "b": 3.495, "c": 9.791, "beta": 116.66}, "sites": [["Pt", "4i", 0.3363, 0, 0.6705], ["Ti", "2a", 0, 0, 0], ["S", "4i", 0.0065, 0, 0.2525], ["S", "4i", 0.3187, 0, 0.4195], ["S", "4i", 0.3371, 0, 0.9175]], "relaxed_in": "r²SCAN+rVV10", "starting_structure": "a calculated one from the Alexandria database"}, "values": {"band_gap_eV": 1.4, "gap_type": "indirect, but nearly direct", "valence_top_at": "near k = (0.73, 0, 0.08)", "conduction_bottom_at": "zone-boundary point k = (1, 0, 0)", "least_direct_gap_eV": 1.42, "least_direct_gap_at": "zone-boundary point k = (1, 0, 0)", "band_gap_with_spin_orbit_eV": 1.37, "least_direct_gap_with_spin_orbit_eV": 1.39}, "ground_state": {"method": "r²SCAN+rVV10", "program": "dft", "energy_above_hull_meV_per_atom": 49, "band_gap_eV": 0.73, "band_gap_with_spin_orbit_eV": 0.7, "magnetic_order": "none"}, "notes_on_the_results": {"notes": ["At their nearest, the two edges' k-points lie 0.15 Å⁻¹ apart."]}, "run_times": {"this_property": ["HSE06 single point with band energies, 2 runs (9 atoms): 17 s (30 k-points, bands at 2 k-points) and 39 s (108 k-points, bands at 7 k-points) on 16 vCPUs (AMD EPYC).", "HSE06+SOC single point with band energies (9 atoms, 30 k-points, bands at 2 k-points): 78 s on 16 vCPUs (AMD EPYC).", "Together these used 36 vCPU-minutes."]}}